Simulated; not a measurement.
{"formula": "Cs2SrGeBr6", "space_group": "Fm-3m", "property": "Bader charges", "method": {"name": "r²SCAN+rVV10, with Bader's analysis of the density", "program": "our DFT code", "known_error": "In our tests on over 100 crystals, our DFT code's and VASP's mean charges of an element differed by 0.01 e in the median, and by about 0.3 e at most, in perchlorates, where our DFT code's match a calculation with all the electrons."}, "notes": ["A Bader charge is not an oxidation state: in a salt it's usually smaller, and in an alloy it also counts how the atoms share the space.", "Our own script averages the atoms' charges, and gives any maximum of the density on a bond between two like atoms of a non-metal or metalloid to those atoms.", "The remaining notes are on the crystal's structure and ground state.", "The gap of a halide in r²SCAN+rVV10 is typically 25 to 35% too narrow, by our tests."], "values": {"mean_charges_e": {"Cs": 0.88, "Sr": 1.55, "Ge": 1.06, "Br": -0.73}, "mean_basin_volumes_Å3": {"Cs": 42.7, "Sr": 18.4, "Ge": 16.7, "Br": 41.9}}, "structure": {"cell": {"a": 11.431}, "sites": [["Cs", "8c", 0.25, 0.25, 0.25], ["Sr", "4a", 0, 0, 0], ["Ge", "4b", 0.5, 0.5, 0.5], ["Br", "24e", 0.2586, 0, 0]], "relaxed_in": "r²SCAN+rVV10", "starting_structure": "a calculated one from the Alexandria database"}, "ground_state": {"method": "r²SCAN+rVV10", "program": "our DFT code", "energy_above_hull_meV_per_atom": 47, "magnetic_order": "none"}, "run_times": {"this_property": ["Our DFT code, r²SCAN+rVV10 single point with Bader charges (10 atoms, 5×5×5 k-mesh): 15 s on 4 vCPUs (Intel Xeon)."]}}